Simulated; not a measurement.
{"formula": "Sc2Ni5GaB2", "space_group": "P4/mbm", "property": "relaxed structure and formation energy", "method": {"name": "r²SCAN", "program": "dft", "known_error": "On alloys and other crystals with few anions or none in our tests, it missed measured formation enthalpies by 0.05 eV per atom and volumes by 1.5% on average. Its competing phases and elements may have used any of our builds. Put on one zero, their energies agreed within 0.13 meV per atom in nine of ten, but about one magnetic run in fifty ended in another state."}, "notes": ["A learned potential took the relaxation's first steps, and DFT finished it. No distortion of lower symmetry was looked for, except any that an order of spins or orbitals brings, so the crystal may be unstable against one.", "The hull is built from a list of measured and predicted phases of these elements, in the same method. Most of those were relaxed by a learned potential and then loosely by DFT, which in a few left the potential's cell as it was.", "In our tests the cohesive energies of 22 transition metals missed by 0.4 eV per atom on average, and a compound carries its elements' errors in proportion.", "The states at the Fermi level are averaged over about 0.1 eV.", "A label such as Ni1 counts that element's sites, in the structure's order.", "Our list of phases has no other structure of this formula, so none was compared."], "values": {"formation_energy_eV_per_atom": -0.523, "energy_above_hull_meV_per_atom": 53, "cohesive_energy_eV_per_atom": 5.18, "band_gap_eV": 0.0, "states_at_fermi_level_per_eV_per_atom": 0.66, "unenhanced_sommerfeld_coefficient_mJ_per_K2_per_mol_of_atoms": 1.55, "density_g_per_cm3": 6.85, "volume_Å3_per_atom": 11.51, "magnetic_order": "none", "dimensions_of_bonding": 3, "is_polar": false, "nearest_neighbours_Å": {"Ni–B": 2.09, "Sc–B": 2.51, "Ni–Ga": 2.55}, "neighbours": {"Sc": "3 B (1 at 2.51 and 2 at 2.63 Å), 10 Ni (2 at 2.67, 4 at 2.72 and 4 at 2.76 Å), 2 Sc at 3.03 Å and 2 Ga at 3.20 Å", "Ni1": "4 B at 2.10 Å, 4 Ni at 2.47 Å and 4 Sc at 2.67 Å", "Ni2": "2 B at 2.09 Å (93° apart), 2 Ni at 2.47 and 2.56 Å, 2 Ga at 2.55 Å and 4 Sc (2 at 2.72 and 2 at 2.76 Å)", "Ga": "8 Ni at 2.55 Å, 2 Ga at 3.03 Å and 4 Sc at 3.20 Å", "B": "6 Ni (4 at 2.09 and 2 at 2.10 Å) and 3 Sc (1 at 2.51 and 2 at 2.63 Å) [BNi₆Sc₃ tricapped trigonal prism]"}, "lowest_mixture_of_other_formulas": [{"formula": "Sc6Ni16Ga7", "space_group": "Fm-3m", "share_of_atoms": 0.414, "formation_energy_eV_per_atom": -0.554, "structure_is_by_analogy": true}, {"formula": "Sc3Ni20B6", "space_group": "Fm-3m", "share_of_atoms": 0.321, "formation_energy_eV_per_atom": -0.429, "structure_is_from": "the Materials Project"}, {"formula": "ScB2", "space_group": "P6/mmm", "share_of_atoms": 0.179, "formation_energy_eV_per_atom": -0.903, "structure_is_from": "the Materials Project"}, {"formula": "Sc3Ni7B2", "space_group": "P6_3/mmc", "share_of_atoms": 0.086, "formation_energy_eV_per_atom": -0.551, "structure_is_by_analogy": true}], "energy_above_that_mixture_meV_per_atom": 53}, "structure": {"cell": {"a": 8.713, "c": 3.033}, "sites": [["Sc", "4g", 0.1785, 0.6785, 0], ["Ni", "2c", 0, 0.5, 0.5], ["Ni", "8j", 0.0673, 0.2251, 0.5], ["Ga", "2a", 0, 0, 0], ["B", "4g", 0.3825, 0.8825, 0]], "relaxed_in": "r²SCAN", "before_relaxation": {"source": "a calculated one from the Alexandria database", "space_group": "P4/mbm", "cell": {"a": 8.8, "c": 3.05}, "sites": [["Sc", "4g", 0.1785, 0.6785, 0], ["Ni", "2c", 0, 0.5, 0.5], ["Ni", "8j", 0.0669, 0.2256, 0.5], ["Ga", "2a", 0, 0, 0], ["B", "4g", 0.3831, 0.8831, 0]]}}, "notes_on_the_results": {"notes": ["The formation energy is relative to hcp Sc (ferromagnetic in r²SCAN, unlike the real metal; the moments lower that metal by about 40 meV per Sc atom), ferromagnetic fcc Ni, α-Ga and α-rhombohedral B.", "No lower state came from starting with parallel or opposed spins."]}, "run_times": {"relaxation_and_ground_state": ["The learned potential PET-OMat, first guess at the structure, which DFT may not use (20 atoms): 10 s on 4 vCPUs (AMD EPYC).", "r²SCAN single point, 6 runs (20 atoms): from 14 s to 33 s (both of those: 144 k-points, spin-polarised, light settings) on 4 vCPUs, summing to 2.2 min.", "r²SCAN single point, 6 runs (spin-polarised, light settings): from 12 s (20 atoms, 144 k-points) to 31 s (40 atoms, 72 k-points) on 16 vCPUs (Intel Xeon), summing to 1.9 min.", "r²SCAN relaxation (20 atoms, 162 k-points, 7 steps): 25 s on 16 vCPUs (Intel Xeon).", "r²SCAN single point with band energies (20 atoms, 224 k-points, bands at 125 k-points): 18 s on 16 vCPUs (AMD EPYC).", "Together these used 52 vCPU-minutes."]}}